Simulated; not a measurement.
{"formula": "HfO2", "space_group": "Pca2_1", "property": "a dopant's or impurity's charge states, levels and formation energy", "of": {"defect": "Sn on Hf's site"}, "series": ["Guests on Hf's site in HfO2 (Pca2_1)", "Sn on Hf's site in different crystals"], "results": {"r²SCAN": {"method": {"name": "r²SCAN supercell at one k-point, searched from several starting structures in PBEsol, corrected for its size, and set against HSE06's band edges, with the energies of the states that are stable or nearly so from a larger supercell of 192 atoms", "program": "VASP 6.6.1 for the supercells and the alignment of the band edges, and our DFT code for the host's permittivities, gap in HSE06 and competing phases, with our own scripts for the search, the relaxations and the size correction", "known_error": "As it's run here, against 16 measured levels of s and p elements on a site (12 in Si or Ge), this method was 0.09 eV off on average, or 7% of the gap (34% at worst), where guessing mid-gap is 31% off. That passed our mark. It gave no value for 2 more. The tests of the method as it's run here weren't blind: the calculation, and our rules for which values count, were refined after results on those cases had been seen, though nothing was fitted to them. Formation energies were checked only for 8 interstitial 3d metals in Si, and were 0.43 eV (16%) from measured ones on average, and mostly too low.", "formation_energies": "They are VASP's, all lowered by 0.26 eV, which is our DFT code's difference from it on single points at a charge of 0, each with its own elements. That is because VASP's PAW files here are lighter. At a charge of −2 the shifted energy still lies about 0.21 eV below our DFT code's."}, "values": {"host_band_gap_in_HSE06_eV": 6.08, "stable_charges": [0, -2], "further_charges_may_be_stable": true, "transition_levels": [{"charges": "0/-2", "above_valence_band_eV": 4.39, "below_conduction_band_eV": 1.69}], "formation_energy_with_fermi_level_at_valence_band_top_eV": {"0": 0.52, "-1": 5.13, "-2": 9.3}, "formation_energy_with_fermi_level_in_mid_gap_eV": 0.52, "growth_for_these_energies": {"favours_the_defect": "most", "chemical_potentials_from_elements_at_0_K_eV": {"Sn": 0.0, "Hf": -5.74}, "in_equilibrium_with": ["solid SnO₂ from the Materials Project"]}, "capture_of_a_carrier": {"charge_before": -2, "captures": "hole", "zero_phonon_line_eV": 4.17, "relaxation_energy_eV": 1.13, "mean_phonon_energy_meV": 62, "huang_rhys_factor": 18.2, "classical_barrier_to_nonradiative_capture_eV": 2.06, "emission_peak_if_radiative_eV": 3.04, "emission_width_at_300_K_eV": 0.68}}, "bader_charges": {"method": "Bader's partition of r²SCAN's density in our DFT code, on VASP's structures and spins, in units of e. They are usually much smaller than formal charges.", "by_the_cell's_charge": {"+2": {"guest": 2.57, "atom_that_it_replaces": 2.74, "nearest_neighbours": [{"element": "O", "count": 6, "mean_charge": -1.35, "in_the_perfect_crystal": -1.37}]}, "0": {"guest": 2.58, "atom_that_it_replaces": 2.74, "nearest_neighbours": [{"element": "O", "count": 7, "mean_charge": -1.35, "in_the_perfect_crystal": -1.37}]}, "−2": {"guest": 1.53, "atom_that_it_replaces": 2.74, "nearest_neighbours": [{"element": "O", "count": 7, "mean_charge": -1.35, "in_the_perfect_crystal": -1.37}]}}}, "second_code": {"method": "Our DFT code repeated the stable states in r²SCAN as single points on VASP's structures and spins, with its own PAW files and its own energies of the elements. It then searched each for a lower electronic state, with the spin free and the atoms held. The structures, the band edges, any change in a larger supercell and any hydrogen-like estimate are taken from the first calculation, so those aren't checked.", "levels_above_valence_band": {"(0/−2)": {"VASP_eV": 4.39, "dft_eV": 4.5, "difference_as_percent_of_the_gap": 1.8}}, "formation_energy_from_the_elements_in_mid_gap": {"VASP_eV": 6.52, "dft_eV": 6.26, "difference_as_percent": -4.0}, "search_by_charge": {"+2": "It found no state more than 0.05 eV lower.", "0": "It found no state more than 0.05 eV lower.", "−2": "It found no state more than 0.05 eV lower."}}, "g0w0": {"method": "Our DFT code ran G₀W₀ from r²SCAN, without spin–orbit coupling, on the host's own cell, with a k-mesh of 3×3×3, and on the defect's closed shells, with the supercell's 96 sites and one k-point. A closed shell's quasiparticle gives the level with the atoms held, and our own code corrects that for the cell's size, taking its charge as a point. VASP's energy of the relaxation that follows is added where an electron leaves, and subtracted where one arrives. A level that takes several electrons at once is the mean of its steps. These levels weren't converged in the cell's size or checked against measurements, and a d or f level can depend strongly on the functional from which G₀W₀ starts.", "host's_gap_eV": 6.45, "levels": {"(0/−2)": {"r²SCAN's_level_as_percent_of_HSE06's_gap": 72, "G₀W₀'s_level_above_its_valence_band_eV": 4.49, "as_percent_of_its_gap": 70, "steps": [{"from_charge": 0, "to_charge": -1, "G₀W₀'s_level_with_the_atoms_held_eV": 5.82, "r²SCAN's_relaxation_energy_eV": 0.97, "change_in_a_larger_supercell_eV": -0.02}, {"from_charge": -2, "to_charge": -1, "G₀W₀'s_level_with_the_atoms_held_eV": 3.06, "r²SCAN's_relaxation_energy_eV": 1.13, "change_in_a_larger_supercell_eV": -0.05}]}}}}, "HSE06": {"method": {"name": "HSE06 supercell at one k-point, with the atoms relaxed from where r²SCAN left them after a search in PBEsol, and corrected for its size, with r²SCAN's changes of energy in a larger supercell of 192 atoms", "program": "Our DFT code, after the semilocal runs in VASP 6.6.1, with our own scripts for the search, the relaxations and the size correction", "known_error": "As it's run here, against 18 measured levels of s and p elements on a site (13 in Si or Ge), this method was 0.08 eV off on average, or 9% of the gap (36% at worst), and mostly too high, where guessing mid-gap is 32% off. That passed our mark. The tests of the method as it's run here weren't blind: the calculation, and our rules for which values count, were refined after results on those cases had been seen, though nothing was fitted to them."}, "values": {"host_band_gap_eV": 6.09, "stable_charges": null, "transition_levels": [{"charges": "+2/0", "above_valence_band_eV": null, "below_conduction_band_eV": null}, {"charges": "0/-2", "above_valence_band_eV": 4.54, "below_conduction_band_eV": 1.55}]}}, "DD-RSH-CAM": {"method": {"name": "DD-RSH-CAM supercell at one k-point, with the atoms relaxed from where r²SCAN left them after a search in PBEsol, and corrected for its size, with r²SCAN's changes of energy in a larger supercell of 192 atoms", "program": "Our DFT code, after the semilocal runs in VASP 6.6.1, with our own scripts for the search, the relaxations and the size correction", "known_error": "As it's run here, against 16 measured levels of s and p elements on a site (13 in Si or Ge), this method was 0.10 eV off on average, or 10% of the gap (42% at worst), and mostly too high, where guessing mid-gap is 31% off. That passed our mark. It gave no value for 2 more. The tests of the method as it's run here weren't blind: the calculation, and our rules for which values count, were refined after results on those cases had been seen, though nothing was fitted to them."}, "values": {"host_band_gap_eV": 7.12, "stable_charges": null, "transition_levels": [{"charges": "+2/0", "above_valence_band_eV": null, "below_conduction_band_eV": null}, {"charges": "0/-2", "above_valence_band_eV": 5.25, "below_conduction_band_eV": 1.87}]}}}, "agreement": "This defect has no settled list of stable charges in HSE06 or DD-RSH-CAM, so the functionals aren't compared on those, or on whether it has donor or acceptor levels. The one level that can be compared is (0/−2): r²SCAN, HSE06 and DD-RSH-CAM put it 72%, 75% and 74% of the way up their gaps, and differ by 3% of the gap. Levels that aren't settled in HSE06 and DD-RSH-CAM are left out of this comparison, and may differ more. These results aren't independent: the hybrids start from r²SCAN's structures and spins, or from each other's, and try no other charge, and r²SCAN takes HSE06's band edges.", "formation_energy_from_the_elements_in_mid_gap": {"about": "The guest comes from its element at 0 K, and any atom that it replaces returns to its own, so no compound limits their chemical potentials. The Fermi level is in the middle of HSE06's gap, and each method has its own lowest charge there. The elements have r²SCAN's structures and magnetic orders in each method, but for weak moments and moves worth under 0.05 eV, and any change that r²SCAN found in a larger supercell is added in each. Unless it's noted otherwise, the r²SCAN and rev-vdW-DF2 values are VASP's, shifted by our DFT code's difference from it on single points in r²SCAN. The HSE06 value comes from the same code and supercells as its levels, with no dispersion forces. The rev-vdW-DF2 value comes from single points in VASP on r²SCAN's structures and spins, at each charge within 0.5 eV of the lowest in r²SCAN. HSE06's and rev-vdW-DF2's formation energies haven't been checked against measurements. HSE06's value rests on elemental Hf, and a hybrid is poorly suited to a metal with partly filled d bands. The shift of VASP's values is 0.26 eV downwards.", "r²SCAN": {"program": "VASP, shifted towards our DFT code", "charge": 0, "energy_eV": 6.26}, "HSE06": {"program": "our DFT code", "charge": 0, "energy_eV": 6.34, "by_charge_with_fermi_level_at_valence_band_top_eV": {"0": 6.34, "−2": 15.42}}, "rev-vdW-DF2": {"program": "VASP, shifted towards our DFT code", "charge": 0, "energy_eV": 6.03}, "agreement": {"on_the_sign": "they agree", "spread_eV": 0.31, "spread_as_percent_of_the_mean_size": 5}}, "explaining_quantities": {"about": "These are for the first supercell, and the charges that came out stable, except those whose energy is only an estimate. Each functional relaxes from the last one's structure, and stops once it's predicted to gain under 8 meV more (16 in r²SCAN, after its first step), so distances may be a few hundredths of an Å off its own minimum, or still the last one's. One k-point can split bonds that should be equal, by as much as 6% for a soft centre in a narrow gap, and so a splitting of that size doesn't show a real distortion. A guest's move off its site may be false too. Orbitals are Kohn–Sham ones at the supercell's one k-point, which misses the band edges, and count from that functional's own valence-band top with no correction for the cell's charge, so they aren't transition levels. The nearest atoms needn't all be bonded.", "host_band_edges_on_r²SCAN's_structure_with_the_mean_potentials_aligned": {"r²SCAN": {"valence_band_top_eV": 0.0, "conduction_band_bottom_eV": 4.9}, "HSE06": {"valence_band_top_eV": -0.73, "conduction_band_bottom_eV": 5.36}}, "host_static_permittivity_in_r²SCAN_principal_values": [19.2, 22.0, 23.7], "r²SCAN": {"moments_and_shares": "within VASP's atomic spheres", "nearest_atoms_of_the_replaced_atom_Å": {"O": [2.03, 2.11, 2.13, 2.13, 2.14, 2.23, 2.26]}, "by_charge": {"+2": {"is_settled": false, "nearest_atoms_Å": {"O": [2.01, 2.01, 2.06, 2.07, 2.21, 2.23, 3.07]}, "guest_off_its_site_Å": 0.18, "largest_move_of_a_host_atom_Å": 0.93, "the_cell's_moment_μB": 0, "highest_filled_orbital": {"eV": -0.1, "percent_on_the_guest": 0}, "lowest_empty_orbital": {"eV": 3.33, "percent_on_the_guest": 3}}, "0": {"no_atom_moved_in_this_functional": true, "nearest_atoms_Å": {"O": [2.03, 2.09, 2.12, 2.14, 2.15, 2.22, 2.38]}, "guest_off_its_site_Å": 0.06, "largest_move_of_a_host_atom_Å": 0.07, "the_cell's_moment_μB": 0, "highest_filled_orbital": {"eV": -0.1, "percent_on_the_guest": 0}, "lowest_empty_orbital": {"eV": 4.37, "percent_on_the_guest": 36}}, "-2": {"nearest_atoms_Å": {"O": [2.18, 2.32, 2.33, 2.34, 2.47, 2.56, 2.57]}, "guest_off_its_site_Å": 0.14, "largest_move_of_a_host_atom_Å": 0.31, "the_cell's_moment_μB": 0, "highest_filled_orbital": {"eV": 2.72, "percent_on_the_guest": 44}, "lowest_empty_orbital": {"eV": 5.02, "percent_on_the_guest": 0}}}}, "HSE06": {"moments_and_shares": "Hirshfeld's and Voronoi's, in our DFT code", "nearest_atoms_of_the_replaced_atom_Å": {"O": [2.03, 2.11, 2.13, 2.13, 2.14, 2.23, 2.25]}, "by_charge": {"+2": {"is_settled": false, "nearest_atoms_Å": {"O": [2.0, 2.0, 2.05, 2.06, 2.2, 2.23, 3.07]}, "guest_off_its_site_Å": 0.18, "largest_move_of_a_host_atom_Å": 0.96, "the_cell's_moment_μB": 0, "highest_filled_orbital": {"eV": -0.1, "percent_on_the_guest": 0}, "lowest_empty_orbital": {"eV": 5.17, "percent_on_the_guest": 11}}, "0": {"is_settled": false, "nearest_atoms_Å": {"O": [2.01, 2.07, 2.1, 2.11, 2.13, 2.2, 2.38]}, "guest_off_its_site_Å": 0.07, "largest_move_of_a_host_atom_Å": 0.06, "the_cell's_moment_μB": 0, "highest_filled_orbital": {"eV": -0.09, "percent_on_the_guest": 0}, "lowest_empty_orbital": {"eV": 5.69, "percent_on_the_guest": 24}}, "-2": {"is_settled": false, "nearest_atoms_Å": {"O": [2.16, 2.3, 2.32, 2.33, 2.47, 2.58, 2.58]}, "guest_off_its_site_Å": 0.14, "largest_move_of_a_host_atom_Å": 0.32, "the_cell's_moment_μB": 0, "highest_filled_orbital": {"eV": 3.21, "percent_on_the_guest": 38}, "lowest_empty_orbital": {"eV": 6.21, "percent_on_the_guest": 0}}}}, "DD-RSH-CAM": {"moments_and_shares": "Hirshfeld's and Voronoi's, in our DFT code", "nearest_atoms_of_the_replaced_atom_Å": {"O": [2.03, 2.11, 2.12, 2.13, 2.14, 2.23, 2.27]}, "by_charge": {"+2": {"is_settled": false, "nearest_atoms_Å": {"O": [1.99, 1.99, 2.04, 2.05, 2.21, 2.23, 3.05]}, "guest_off_its_site_Å": 0.18, "largest_move_of_a_host_atom_Å": 0.99, "the_cell's_moment_μB": 0, "highest_filled_orbital": {"eV": -0.11, "percent_on_the_guest": 0}, "lowest_empty_orbital": {"eV": 6.36, "percent_on_the_guest": 16}}, "0": {"is_settled": false, "nearest_atoms_Å": {"O": [2.01, 2.06, 2.08, 2.11, 2.11, 2.19, 2.41]}, "guest_off_its_site_Å": 0.07, "largest_move_of_a_host_atom_Å": 0.08, "the_cell's_moment_μB": 0, "highest_filled_orbital": {"eV": -0.11, "percent_on_the_guest": 0}, "lowest_empty_orbital": {"eV": 6.79, "percent_on_the_guest": 23}}, "-2": {"is_settled": false, "nearest_atoms_Å": {"O": [2.15, 2.27, 2.32, 2.34, 2.48, 2.59, 2.61]}, "guest_off_its_site_Å": 0.16, "largest_move_of_a_host_atom_Å": 0.32, "the_cell's_moment_μB": 0, "highest_filled_orbital": {"eV": 3.53, "percent_on_the_guest": 40}, "lowest_empty_orbital": {"eV": 7.23, "percent_on_the_guest": 0}}}}}, "structure": {"host": {"relaxed_in": "r²SCAN", "relaxed_by": "our DFT code", "cell": {"a": 5.246, "b": 5.03, "c": 5.059}, "sites": [["Hf", "4a", 0.0325, 0.2329, 0], ["O", "4a", 0.1329, 0.4299, 0.3604], ["O", "4a", 0.2322, 0.9611, 0.75]], "starting_structure": "a calculated one from the Materials Project"}, "defect_in_r²SCAN": {"supercell_vectors_Å": [[10.492, 0.0, 0.0], [5.246, -10.06, 0.0], [5.246, 0.0, -10.118]], "the_16_nearest_atoms_from_the_guest_by_charge_Å": {"+2, not settled": [["O", -1.28, -0.95, 1.22], ["O", -0.7, 1.69, -0.83], ["O", 1.2, -1.02, -1.33], ["O", 0.78, 1.16, 1.53], ["O", -1.49, -0.95, -1.32], ["O", 1.36, -1.31, 1.19], ["O", -1.91, 1.7, 1.69], ["O", 2.8, 1.22, -0.93], ["Hf", -0.18, -2.31, 2.49], ["O", -0.7, -3.25, -0.77], ["Hf", -2.49, -2.35, -0.06], ["Hf", -0.19, -2.28, -2.59], ["Hf", 2.44, 0.08, 2.44], ["O", 0.77, 1.07, -3.3], ["Hf", 2.77, -2.28, -0.06], ["Hf", -2.48, 2.73, -0.07]], "0": [["O", -0.91, 1.65, -0.77], ["O", -1.39, -1.01, 1.19], ["O", 0.52, 0.99, 1.81], ["O", 1.73, 0.99, -0.78], ["O", 0.99, -1.38, -1.31], ["O", 1.23, -1.39, 1.22], ["O", -1.66, -1.06, -1.35], ["O", -2.11, 1.66, 1.77], ["Hf", 2.27, -0.02, 2.5], ["Hf", 2.25, -0.03, -2.58], ["Hf", -0.36, -2.38, 2.48], ["O", 0.51, 0.97, -3.31], ["Hf", -0.38, -2.38, -2.58], ["Hf", 2.6, -2.38, -0.05], ["Hf", -2.65, -2.38, -0.06], ["O", -0.9, -3.39, -0.77]], "-2": [["O", -0.85, 1.84, -0.81], ["O", 0.65, 0.91, 2.04], ["O", -1.48, -1.22, 1.33], ["O", 1.94, 0.97, -0.87], ["O", 1.36, -1.58, 1.33], ["O", 1.29, -1.68, -1.44], ["O", -1.7, -1.3, -1.43], ["O", -2.01, 1.55, 1.75], ["Hf", 2.34, -0.14, 2.52], ["Hf", 2.34, -0.14, -2.56], ["O", 0.59, 0.9, -3.31], ["Hf", -0.29, -2.46, 2.49], ["Hf", -0.28, -2.44, -2.53], ["O", -3.4, 0.86, -0.74], ["Hf", -2.59, -2.48, -0.02], ["Hf", -0.3, 2.58, 2.51]]}}}, "notes": {"on all the methods": ["Charges from +2 to −2 were calculated, in a supercell of 96 atoms whose images lie 10.5 Å apart. There, at one mean-value k-point, away from Γ, VASP relaxed 72 defect structures with PBEsol, and then, with r²SCAN, the best at each charge that the defect held. A relaxation stops, often at its first step in the second functional, once it is predicted to gain under 4 meV more in the first or 8 meV in the second (16 after its first step), and that gain is counted. One that runs out of steps may have up to 50 meV left. The size correction (after Kumagai and Oba) uses a static permittivity of 19 to 24 by axis. Of the structures in PBEsol, 24 began from random distortions, at charges of +2, 0, −1 and −2, and nine of these came to no usable end. Where PBEsol left other forms near the best there, the lowest few were relaxed in r²SCAN too. Last, two in PBEsol began from the best structure of a nearby charge. That stage, with its finds carried to nearby charges, lowered the first supercell's own state by 0.40 eV at +2.", "An electron that might trap itself beside it wasn't sought.", "This Sn has no valence electron left to give once the defect's charge is 0, so at +2 the further holes are on the host's atoms.", "Only the nearest neighbours are listed, so longer bonds may be left out.", "Every value leaves out spin–orbit coupling, which in r²SCAN narrows the host's gap by 0.05 eV (1%).", "The host was relaxed with its symmetry kept. On a coarser k-mesh that both codes took, VASP's gap with the supercell's PAW files differs from our DFT code's in HSE06 by −0.092 eV (−1.5%), and in DD-RSH-CAM by −0.169 eV (−2.4%). The conduction-band bottom is set by our DFT code's gap, so depths below it from VASP's cells would change by as much against VASP's own.", "DD-RSH-CAM's share of exact exchange comes from the electronic permittivity in r²SCAN, and wasn't made self-consistent. Fitted to the screening in the random-phase approximation on r²SCAN's bands, its inverse range is 1.53 Å⁻¹.", "The search can still miss a lower structure. In 91 settled defects of a random sample, twelve further random starting structures at each charge that they held lowered the least energy at some Fermi level by over 0.1 eV in 11, in r²SCAN's first supercell. The median of those falls was 0.4 eV (17% of the gap), and the largest 1.9 eV. Counting unstable charges too, 27 of 424 states fell by over 0.1 eV. This record's values include no such further random structures.", "At a charge of +2, the stage with random starts replaced the search's earlier state, for a gain of under 0.5 eV. That earlier state didn't go on to any larger supercell or hybrid, where it could be the lower. ", "To scale any error here, 0.1 eV is 1.6% of this crystal's gap in HSE06. The tests and other runs of ours that the methods' notes cite mostly used earlier builds of the programs."], "on r²SCAN": ["Aligned by the mean electrostatic potential, HSE06's valence-band top lies 0.73 eV below r²SCAN's, and its conduction-band bottom 0.46 eV above r²SCAN's, whose gap is 4.90 eV with the supercell's settings. Unless it is said below, a deep level stays put while those edges move, so its depth changes by that edge's shift.", "With r²SCAN, VASP also relaxed the states that are stable or nearly so in a larger supercell, of 192 atoms whose images lie 14.3 Å apart, and corrected them likewise. That changed their energies by 0.00 eV at +2, +0.02 eV at +1 with the hole trapped, 0.00 eV at 0, −0.03 eV at −1 and −0.07 eV at −2. The results include those changes, while the structures and the relaxation that follows a capture are the first cell's. Any other charge takes the change of the nearest one that was repeated without a trapped carrier. Counting from the valence-band top, the first cell alone gave (+2/+1) at 0.56 eV; (+1/0) at 0.57 eV; (0/−2) at 4.43 eV. Not all of that is settled.", "The level (0/−2) takes more than one electron at once (negative U), and there the charge −1 lies 0.22 eV higher.", "At a charge of 0, it has 7 O at 2.03 to 2.38 Å, where Hf had 7 O at 2.03 to 2.24 Å. At a charge of +2, it has 6 O at 2.01 to 2.23 Å, where Hf had 7 O at 2.03 to 2.24 Å (of which 1 O is now 3.20 Å away), and one O atom has moved 0.9 Å away from the defect's site, and two O have formed a bond of 1.51 Å. At a charge of −2, it has 7 O at 2.18 to 2.57 Å, where Hf had 7 O at 2.03 to 2.24 Å.", "At a charge of −2 the defect can capture a hole from the valence-band top, which frees 4.17 eV. The atoms then move, by 2.0 amu^½ Å in mass-weighted distance, and give 1.13 eV to phonons, so the emission peaks at 3.04 eV. Of that relaxation, 0.31 eV is the correction for the cell's size, mostly for the ions' polarisation beyond it. The motion and its forces are only those within the cell. By the forces that set off that motion, the phonons' mean energy is 62 meV, and so the Huang–Rhys factor is 18. That makes the band 0.62 eV wide at half its height in the cold, and 0.68 eV at 300 K. The two states' parabolas cross 2.1 eV up, which is the classical barrier to capture without light. Any error in HSE06's gap passes into these energies. This capture is at the level (−1/−2), 4.17 eV above the valence-band top and 1.91 eV below the conduction-band bottom. That isn't among the levels above, since the state at a charge of −1 misses being stable by 0.22 eV where it comes nearest. In that state, with one unpaired electron and 45% of the atoms' spin on one Sn, it has 7 O at 2.11 to 2.49 Å, where Hf had 7 O at 2.03 to 2.24 Å. Stiff modes rule the phonons' mean energy, so the Huang–Rhys factor is a lower bound. The hole is taken from its band's edge, though by this method it first traps itself in this crystal, by 0.57 eV, which would lower the zero-phonon line by as much. In our tests of an earlier version of this method in GaN, emission peaks were 0.15 to 0.9 eV too low, or 4 to 26% of its gap.", "At a charge of +2, but for the move of the valence-band top to HSE06's, holes are bound hardly more deeply than in the perfect crystal, if at all, and may lie on the host. So that charge isn't counted. Whether a charge more positive than 0 is stable isn't known, since that turns on an energy that this method can't give.", "These numbers aren't settled, and are only for information. With the Fermi level at the valence-band top, the formation energy came out at −0.61 eV at a charge of +2 and −0.02 eV at +1. Counted from the valence-band top, the runs put the level (+2/0) at 0.56 eV.", "O₂ is taken as no richer than at 1000 K and 1 bar, and all else is at 0 K. With the Fermi level less than 1.43 eV below the conduction-band bottom its energy is below zero, so it would form until it had pushed the Fermi level back.", "HSE06 often makes so wide a gap too narrow, by a few tenths of an eV or, in the widest, by over 2 eV, so levels may lie further from one edge or both than is given, and one just inside the true gap may be missed. The edges' error also passes into the formation energies of charged states, and of those with a shallow or localised carrier.", "The chemical potentials rest on energies at 0 K in r²SCAN, by our DFT code, of the elements, the host and any competing phases, each relaxed within its symmetry and searched for lower magnetic states in small cells. Those phases were picked from lists of known and predicted crystals by earlier calculations and learned potentials' estimates, so one may have been missed. Unmeasured cells that seem to be only the host with a little of the guest weren't counted.", "The formation energy depends only on the difference between the two chemical potentials, and other pairs may give the same.", "Between the charges +2 and 0 this Sn's Bader charge changes by only 0.01 e, so the carriers that make that difference probably lie mostly on the host's atoms."], "on HSE06": ["Our DFT code then relaxed the perfect cell and five of the defect's structures in HSE06, on the same lattice. The perfect cell's atoms moved by up to 0.01 Å, which gained 0.01 eV, and the defect's structures were given the same moves beforehand. The valence-band top and the gap of 6.09 eV are HSE06's by our DFT code for the crystal's own cell, whose atoms were relaxed likewise, but on a k-mesh and with its symmetry kept. That widened the gap by 0.01 eV.", "The study in r²SCAN has these doubts. At a charge of +2, but for the move of the valence-band top to HSE06's, holes are bound hardly more deeply than in the perfect crystal, if at all, and may lie on the host. So that charge isn't counted. Whether a charge more positive than 0 is stable isn't known, since that turns on an energy that this method can't give. The hybrid started only from its structures, so a level beside a charge of +2 isn't settled here either.", "At each structure's end our DFT code searched for a lower electronic state, with the net spin free. The atoms were held in that search, so it can miss a state that is lower only once they have moved. For the states that count it found none more than 0.03 eV lower.", "With r²SCAN, VASP also relaxed the states that are stable or nearly so in a larger supercell, of 192 atoms whose images lie 14.3 Å apart, and corrected them likewise. That changed their energies by 0.00 eV at +2, +0.02 eV at +1, 0.00 eV at 0, −0.03 eV at −1 and −0.07 eV at −2. HSE06 wasn't run in that cell, and its energies at those charges are given the same changes. Any other charge takes the change of the nearest one that was repeated without a trapped carrier. Where its own hole is spread and not trapped, that state takes the change of the one without it.", "As the Fermi level rises through the gap, the defect's charge seems to go from +2 to 0, then −2. (+2/0) isn't settled, and came out 0.73 eV above the valence-band top and 5.37 eV below the conduction-band bottom. It takes more than one electron at once (negative U), and there the charge +1 lies 0.45 eV higher. (0/−2) lies 4.54 eV above the valence-band top and 1.55 eV below the conduction-band bottom. It takes more than one electron at once (negative U), and there the charge −1 lies 0.25 eV higher.", "Counting from the valence-band top, the study from r²SCAN's energies, in HSE06's gap of 6.08 eV on r²SCAN's structure, has (+2/0) at 0.56 eV; (0/−2) at 4.39 eV. Not all of that study's levels are settled.", "At a charge of 0, it has 7 O at 2.01 to 2.38 Å, where Hf had 7 O at 2.03 to 2.24 Å. At a charge of +2, it has 6 O at 2.00 to 2.23 Å, where Hf had 7 O at 2.03 to 2.24 Å (of which 1 O is now 3.22 Å away), and one O atom has moved 1.0 Å away from the defect's site, and two O have formed a bond of 1.46 Å. At a charge of −2, it has 7 O at 2.16 to 2.58 Å, where Hf had 7 O at 2.03 to 2.24 Å.", "The defect's own relaxation in HSE06 gained 0.06 eV at +2, 0.02 eV at +1, 0.03 eV at 0, 0.02 eV at −1 and 0.02 eV at −2.", "The following capture's numbers are only for information, and aren't settled, since one of its two states isn't counted as stable. At a charge of −2 the defect can capture a hole from the valence-band top, which frees 4.29 eV. The atoms then move, by 2.0 amu^½ Å in mass-weighted distance, and give 1.18 eV to phonons, so the emission peaks at 3.11 eV. Of that relaxation, 0.32 eV is the correction for the cell's size, mostly for the ions' polarisation beyond it. The motion and its forces are only those within the cell. By the forces that set off that motion, the phonons' mean energy is 64 meV, and so the Huang–Rhys factor is 19. That makes the band 0.64 eV wide at half its height in the cold, and 0.70 eV at 300 K. The two states' parabolas cross 2.0 eV up, which is the classical barrier to capture without light. Any error in HSE06's gap passes into these energies. This capture is at the level (−1/−2), 4.29 eV above the valence-band top and 1.81 eV below the conduction-band bottom. That isn't among the levels above, since the state at a charge of −1 misses being stable by 0.25 eV where it comes nearest. In that state, with one unpaired electron and 40% of the atoms' spin on one Sn, it has 7 O at 2.08 to 2.51 Å, where Hf had 7 O at 2.03 to 2.24 Å.", "HSE06 often makes so wide a gap too narrow, by a few tenths of an eV or, in the widest, by over 2 eV, so levels may lie further from one edge or both than is given, and one just inside the true gap may be missed.", "At a charge of +2, some of the holes are in a bond between the host's own O atoms. In HSE06 the lowest such bond that we found in the perfect crystal, calculated likewise, has its own level (+2/0) 0.56 eV above the valence-band top."], "on DD-RSH-CAM": ["Our DFT code then relaxed the perfect cell and five of the defect's structures in DD-RSH-CAM, on the same lattice. The perfect cell's atoms moved by up to 0.01 Å, which gained 0.03 eV, and the defect's structures were given the same moves beforehand. The valence-band top and the gap of 7.12 eV are DD-RSH-CAM's by our DFT code for the crystal's own cell, whose atoms were relaxed likewise, but on a k-mesh and with its symmetry kept. That widened the gap by 0.03 eV. DD-RSH-CAM's share of exact exchange falls from 100% at short range to 21% at long range, which is the inverse of the crystal's electronic permittivity, and is half way between at 0.3 Å. Where a band edge is made of d levels whose shell isn't full, DD-RSH-CAM's gap can be far too wide: by 1 to 3 eV in the monoxides from MnO to NiO (Liu et al., 2020, J. Phys.: Condens. Matter 32, 015502). In our tests it is 0.7 eV too wide in TiO₂, whose shell is empty, and in LiCoO₂, whose cobalt has no moment, it is 6.5 eV where HSE06 gives 4.2.", "The study in r²SCAN has these doubts. At a charge of +2, but for the move of the valence-band top to HSE06's, holes are bound hardly more deeply than in the perfect crystal, if at all, and may lie on the host. So that charge isn't counted. Whether a charge more positive than 0 is stable isn't known, since that turns on an energy that this method can't give. The hybrid started only from its structures, so a level beside a charge of +2 isn't settled here either.", "At each structure's end our DFT code searched for a lower electronic state, with the net spin free. The atoms were held in that search, so it can miss a state that is lower only once they have moved. For the states that count it found none more than 0.03 eV lower.", "With r²SCAN, VASP also relaxed the states that are stable or nearly so in a larger supercell, of 192 atoms whose images lie 14.3 Å apart, and corrected them likewise. That changed their energies by 0.00 eV at +2, +0.02 eV at +1, 0.00 eV at 0, −0.03 eV at −1 and −0.07 eV at −2. DD-RSH-CAM wasn't run in that cell, and its energies at those charges are given the same changes. Any other charge takes the change of the nearest one that was repeated without a trapped carrier. Where its own hole is spread and not trapped, that state takes the change of the one without it.", "As the Fermi level rises through the gap, the defect's charge seems to go from +2 to 0, then −2. (+2/0) isn't settled, and came out 1.43 eV above the valence-band top and 5.69 eV below the conduction-band bottom. It takes more than one electron at once (negative U), and there the charge +1 lies 0.33 eV higher. (0/−2) lies 5.25 eV above the valence-band top and 1.87 eV below the conduction-band bottom. It takes more than one electron at once (negative U), and there the charge −1 lies 0.28 eV higher.", "Counting from the valence-band top, the study from r²SCAN's energies, in HSE06's gap of 6.1 eV, has (+2/0) at 0.56 eV; (0/−2) at 4.39 eV. That puts (+2/0) 5.52 eV and (0/−2) 1.69 eV below HSE06's conduction-band bottom. Not all of that study's levels are settled.", "At a charge of 0, it has 7 O at 2.01 to 2.41 Å, where Hf had 7 O at 2.03 to 2.25 Å. At a charge of +2, it has 6 O at 1.99 to 2.23 Å, where Hf had 7 O at 2.03 to 2.25 Å (of which 1 O is now 3.25 Å away), and one O atom has moved 1.0 Å away from the defect's site, and two O have formed a bond of 1.44 Å. At a charge of −2, it has 7 O at 2.15 to 2.61 Å, where Hf had 7 O at 2.03 to 2.25 Å.", "The defect's own relaxation in DD-RSH-CAM gained 0.08 eV at +2, 0.08 eV at +1, 0.05 eV at 0, 0.03 eV at −1 and 0.02 eV at −2.", "The following capture's numbers are only for information, and aren't settled, since one of its two states isn't counted as stable. At a charge of −2 the defect can capture a hole from the valence-band top, which frees 4.97 eV. The atoms then move, by 2.1 amu^½ Å in mass-weighted distance, and give 1.23 eV to phonons, so the emission peaks at 3.74 eV. Of that relaxation, 0.32 eV is the correction for the cell's size, mostly for the ions' polarisation beyond it. The motion and its forces are only those within the cell. By the forces that set off that motion, the phonons' mean energy is 64 meV, and so the Huang–Rhys factor is 19. That makes the band 0.66 eV wide at half its height in the cold, and 0.72 eV at 300 K. The two states' parabolas cross 2.8 eV up, which is the classical barrier to capture without light. Any error in DD-RSH-CAM's gap passes into these energies. This capture is at the level (−1/−2), 4.97 eV above the valence-band top and 2.15 eV below the conduction-band bottom. That isn't among the levels above, since the state at a charge of −1 misses being stable by 0.28 eV where it comes nearest. In that state, with one unpaired electron and 40% of the atoms' spin on one Sn, it has 6 O at 2.08 to 2.40 Å, where Hf had 7 O at 2.03 to 2.25 Å (of which 1 O is now 2.55 Å away).", "At a charge of +2, some of the holes are in a bond between the host's own O atoms. In DD-RSH-CAM the lowest such bond that we found in the perfect crystal, calculated likewise, has its own level (+2/0) 1.28 eV above the valence-band top."]}, "run_times": ["HSE06 single point, with a search for lower states, in our DFT code (96 atoms): 877 s on 8 vCPUs (AMD EPYC).", "HSE06 relaxation, with a search for lower states, in our DFT code (96 atoms): 593 s on 8 vCPUs (AMD EPYC).", "HSE06 band edges of the host in our DFT code (12 atoms): 23 s on 16 vCPUs (AMD EPYC).", "HSE06 relaxation of the host's own cell in our DFT code (12 atoms): 108 s on 8 vCPUs (Intel Xeon).", "HSE06 band edges of the host in our DFT code (12 atoms): 85 s on 8 vCPUs (Intel Xeon).", "HSE06 relaxation, with a search for lower states, in our DFT code, 5 runs (96 atoms): 22 to 39 s each on one H200.", "DD-RSH-CAM single point, with a search for lower states, in our DFT code (96 atoms): 1,168 s on 8 vCPUs (AMD EPYC).", "DD-RSH-CAM relaxation, with a search for lower states, in our DFT code (96 atoms): 1,048 s on 8 vCPUs (AMD EPYC).", "DD-RSH-CAM band edges of the host in our DFT code (12 atoms): 36 s on 16 vCPUs (AMD EPYC).", "DD-RSH-CAM relaxation of the host's own cell in our DFT code (12 atoms): 129 s on 8 vCPUs (AMD EPYC).", "DD-RSH-CAM band edges of the host in our DFT code (12 atoms): 186 s on 8 vCPUs (Intel Xeon).", "DD-RSH-CAM relaxation, with a search for lower states, in our DFT code, 5 runs (96 atoms): 35 to 62 s each on one H200.", "HSE06 single point, with a search for lower states, in our DFT code (96 atoms): 24 s on one H200.", "DD-RSH-CAM single point, with a search for lower states, in our DFT code (96 atoms): 34 s on one H200.", "HSE06 single point of a reference in our DFT code, 2 runs (2 atoms): 22 to 61 s each on 8 vCPUs (AMD EPYC).", "r²SCAN single point, with a search for lower states, in our DFT code, 4 runs (96 atoms): 81 to 124 s each on 8 vCPUs (AMD EPYC, Intel Xeon).", "r²SCAN single point of a reference in our DFT code, 2 runs (2 atoms): 3 to 7 s each on 8 vCPUs (AMD EPYC).", "G₀W₀ of the host in our DFT code (12 atoms): 14 s on 16 vCPUs (AMD EPYC).", "G₀W₀ of a doped supercell in our DFT code, 2 runs (96 atoms): 108 to 112 s each on 16 vCPUs (AMD EPYC)."]}